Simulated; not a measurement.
{"formula": "TlGdOSe", "space_group": "P4/nmm", "property": "band gap", "method": {"name": "HSE06, without phonons or spin–orbit coupling", "program": "dft", "known_error": "In our tests on 56 compounds of Tl, Pb or Bi, HSE06 without spin–orbit coupling missed the measured gap by 0.5 eV on average, and was usually too wide."}, "notes": ["Spin–orbit coupling, which is left out, may narrow this gap.", "In our tests on 202 insulators with thallium, it took 0.15 eV off the gap in the median, and up to 1.0.", "HSE06's band edges were sought on its k-mesh, at points where the ground state's bands lie at or near their edges, and where its own levels pointed to a narrower gap. So a place that symmetry doesn't fix is usually taken from those bands, and is only rough.", "HSE06 with spin–orbit coupling isn't set up here for magnets.", "Coordinates of k are in the reciprocal axes of the conventional cell.", "The remaining notes are on the crystal's structure and ground state.", "r²SCAN+rVV10 can choose the wrong magnetic order, or give one to a crystal that really has none."], "values": {"band_gap_eV": 1.27, "gap_type": "indirect", "valence_top_at": "near k = (0.08, 0.08, 0)", "conduction_bottom_at": "near k = (0.4, 0.4, 0)", "least_direct_gap_eV": 1.63, "least_direct_gap_at": "Γ", "band_gap_with_spin_orbit_eV": null}, "structure": {"origin_choice": 2, "cell": {"a": 3.841, "c": 12.041}, "sites": [["Tl", "2c", 0.25, 0.25, 0.3902], ["Gd", "2c", 0.25, 0.25, 0.097], ["O", "2a", 0.75, 0.25, 0], ["Se", "2c", 0.25, 0.25, 0.751]], "relaxed_in": "r²SCAN+rVV10", "starting_structure": "a calculated one from the Open Quantum Materials Database"}, "ground_state": {"method": "r²SCAN+rVV10", "program": "dft", "energy_above_hull_meV_per_atom": 41, "band_gap_eV": 1.06, "magnetic_order": "antiferromagnetic"}, "notes_on_the_results": {"notes": ["The remaining notes are on the crystal's structure and ground state.", "The crystal's relaxation began in space group C2 with 8 atoms in the primitive cell, and ended within 0.03 Å of the higher symmetry of space group P4/nmm."]}, "run_times": {"this_property": ["HSE06 single point with band energies (8 atoms, 36 k-points, bands at 7 k-points, spin-polarised): 77 s on 16 vCPUs (Intel Xeon).", "PBEsol+U single point (8 atoms, 16 k-points, spin-polarised): 14 s on 4 vCPUs (Intel Xeon).", "HSE06 single point (8 atoms, 36 k-points, spin-polarised): 60 s on 16 vCPUs (Intel Xeon).", "Together these used 37 vCPU-minutes."]}}